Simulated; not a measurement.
{"formula": "Mg6TiO8", "space_group": "Fm-3m", "property": "point defect", "of": {"defect": "Tm on Mg's site"}, "method": {"name": "HSE06 supercell at one k-point, with the atoms held where r²SCAN left them after a search in PBEsol, and corrected for its size, with the 4f electrons of Tm held in the core, as many as Tm³⁺ has", "program": "VASP 6.6.1, with our DFT code for the band gap and the permittivities, and pydefect 0.10.1 for the correction", "known_error": "This sort of defect wasn't checked systematically, but donors' levels deeper than 0.1 eV were 0.3 eV from measured ones on average, and anion vacancies' 0.5 eV; any level at which the 4f shell of Tm gains or loses an electron is missing, and so is any charge that needs one."}, "notes": ["Charges from +1 to −1 were calculated, in a supercell of 90 atoms whose images lie 10.3 Å apart. There, at one mean-value k-point, away from Γ, VASP relaxed nine defect structures with PBEsol, and then, with r²SCAN, the best at each charge that the defect held. A relaxation stops, often at its first step in the second functional, once it is predicted to gain under 4 meV more in the first or 8 meV in the second, and that gain is counted. One that runs out of steps may have up to 50 meV left. The size correction (after Kumagai and Oba) uses a static permittivity of 11.9.", "The remaining notes are on the crystal's structure and ground state.", "In a wide-gap oxide of Ti, V, Nb, Ta, Mo or W, the gap in r²SCAN is typically 0 to 15% below the measured edge of absorption, by our tests."], "caution": "Some of these results are doubtful; see the notes after them.", "structure": {"cell": {"a": 8.427}, "sites": [["Mg", "24d", 0, 0.25, 0.25], ["Ti", "4a", 0, 0, 0], ["O", "8c", 0.25, 0.25, 0.25], ["O", "24e", 0.2319, 0, 0]], "relaxed_in": "r²SCAN", "starting_structure": "a calculated one, made by putting other elements into a structure from the Materials Project or the Crystallography Open Database and relaxing it with the learned potential PET-OMat"}, "values": {"stable_charges": null, "transition_levels": null}, "ground_state": {"method": "r²SCAN", "program": "our DFT code", "energy_above_hull_meV_per_atom": 32, "magnetic_order": "none"}, "notes_on_the_results": {"notes": ["VASP then ran HSE06 on two of the defect's structures and on the perfect cell, with the atoms held. Those are the states that were stable in r²SCAN or might become so, and the hybrid hasn't tested any other charge. The valence-band top is the perfect cell's highest level, moved by r²SCAN's step from its k-point to the true top, and the gap of 5.5 eV is HSE06's by our DFT code.", "Its levels in HSE06 aren't settled, since not every run finished soundly.", "Counting from the valence-band top, the study from r²SCAN's energies, in the same gap, has (+1/0) at 4.60 eV.", "These further numbers aren't settled. HSE06 has only a state at a charge of +1, and so no level."]}, "run_times": {"this_property": ["Our DFT code, r²SCAN single point (15 atoms, 4×4×4 k-mesh): 7 s on 4 vCPUs (AMD EPYC).", "Our DFT code, HSE06 single point with band energies (15 atoms, 4×4×4 k-mesh, bands at 1 k-point): 16 s on 16 vCPUs (AMD EPYC).", "Our DFT code, r²SCAN single point with band energies (15 atoms, 5×5×5 k-mesh, bands at 4 k-points): 6 s on 4 vCPUs (AMD EPYC).", "Our DFT code, r²SCAN DFPT Γ-point phonons, permittivity and Born charges with their ground state (15 atoms, 4×4×4 k-mesh, further k-points of its own for the field's response): 20 s on 16 vCPUs (AMD EPYC).", "pydefect, finite-size charge corrections, 10 runs: 2 to 3 s each on 4 vCPUs, summing to 21 s.", "Its runs, timed or not, include those on the perfect crystal, and the semilocal search for the defect's structures."]}}